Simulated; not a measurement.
{"formula": "La2MoCrC3", "space_group": "Cm", "property": "Bader charges", "method": {"name": "r²SCAN, with Bader's analysis of the density", "program": "our DFT code", "known_error": "In our tests on over 100 crystals, our DFT code's and VASP's mean charges of an element differed by 0.01 e in the median, and by about 0.3 e at most, in perchlorates, where our DFT code's match a calculation with all the electrons."}, "notes": ["A Bader charge is not an oxidation state: in a salt it's usually smaller, and in an alloy it also counts how the atoms share the space.", "Our own script averages the atoms' charges, and gives any maximum of the density on a bond between two like atoms of a non-metal or metalloid to those atoms.", "Electrons between the atoms, as in an electride, count as an atom's unless the density has a maximum there.", "The remaining notes are on the crystal's structure and ground state.", "r²SCAN puts the magnetic metals Cr, Fe and Co too low in energy beside many of their compounds, so one that has been made can seem unstable, most of all where that element is among its competing phases.", "r²SCAN can give a metal moments that are too large, or that the real one lacks, and can choose the wrong order."], "values": {"mean_charges_e": {"La": 1.42, "Mo": 0.99, "Cr": 1.08, "C": -1.63}, "mean_basin_volumes_Å3": {"La": 21.1, "Mo": 16.0, "Cr": 11.1, "C": 14.0}}, "structure": {"cell": {"a": 12.197, "b": 3.49, "c": 5.971, "beta": 118.66}, "sites": [["La", "2a", 0, 0, 0], ["La", "2a", 0.2003, 0, 0.6163], ["Mo", "2a", 0.434, 0, 0.4819], ["Cr", "2a", 0.7658, 0, 0.115], ["C", "2a", 0.3456, 0, 0.0878], ["C", "2a", 0.6046, 0, 0.8154], ["C", "2a", 0.8464, 0, 0.5087]], "relaxed_in": "r²SCAN", "starting_structure": "a calculated one from the Open Quantum Materials Database"}, "ground_state": {"method": "r²SCAN", "program": "our DFT code", "energy_above_hull_meV_per_atom": 60, "magnetic_order": "antiferromagnetic"}, "run_times": {"this_property": ["Our DFT code, r²SCAN single point with Bader charges (14 atoms, 392 k-points, spin-polarised): 2.4 min on 16 vCPUs (AMD EPYC)."]}}